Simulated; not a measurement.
{"formula": "Ca2RhB10", "space_group": "Pbam", "property": "electric field gradients and quadrupole couplings", "method": {"name": "r²SCAN", "program": "dft", "known_error": "In our tests on 74 crystals, 83 quadrupole couplings of various elements lay typically 10% from the measured ones, and within 25% four times in five, though small ones can be far off."}, "notes": ["The gradients are for atoms at rest. Vzz is the tensor's principal value of largest size. A coupling is the size of eQVzz/h, for the isotope's tabulated quadrupole moment Q (Stone, IAEA, INDC(NDS)-0833, 2021). A site's number counts its element's sites in the structure's order."], "caution": "Some of these results are doubtful; see the notes after them.", "structure": {"cell": {"a": 5.701, "b": 11.405, "c": 4.176}, "sites": [["Ca", "4g", 0.2072, 0.365, 0], ["Rh", "2b", 0, 0, 0.5], ["B", "4h", 0.0518, 0.1922, 0.5], ["B", "4h", 0.118, 0.5441, 0.5], ["B", "4h", 0.1421, 0.6976, 0.5], ["B", "8i", 0.2159, 0.1185, 0.1989]], "relaxed_in": "r²SCAN", "starting_structure": "a calculated one from the Alexandria database"}, "values": {"sites": {"Ca": {"Vzz_1e21_V_per_m2": 1.33, "asymmetry": 0.02, "isotope": "43Ca", "quadrupole_coupling_size_MHz": 1.32, "highest_NQR_line_MHz": 0.282}, "Rh": {"Vzz_1e21_V_per_m2": -7.03, "asymmetry": 0.84}, "B1": {"Vzz_1e21_V_per_m2": -1.27, "asymmetry": 0.27, "Vzz_axis": "towards a neighbouring B", "isotope": "11B", "quadrupole_coupling_size_MHz": 1.25, "highest_NQR_line_MHz": 0.632}, "B2": {"Vzz_1e21_V_per_m2": -1.34, "asymmetry": 0.05, "Vzz_axis": "towards a neighbouring B", "isotope": "11B", "quadrupole_coupling_size_MHz": 1.31, "highest_NQR_line_MHz": 0.657}, "B3": {"Vzz_1e21_V_per_m2": -1.3, "asymmetry": 0.16, "Vzz_axis": "towards a neighbouring B", "isotope": "11B", "quadrupole_coupling_size_MHz": 1.28, "highest_NQR_line_MHz": 0.643}, "B4": {"Vzz_1e21_V_per_m2": -1.46, "asymmetry": 0.07, "Vzz_axis": "along c (towards a neighbouring B)", "isotope": "11B", "quadrupole_coupling_size_MHz": 1.43, "highest_NQR_line_MHz": 0.718}}}, "ground_state": {"method": "r²SCAN", "program": "dft", "energy_above_hull_meV_per_atom": 61, "magnetic_order": "none"}, "notes_on_the_results": {"notes": ["By Löwdin's projections, B2's p orbital along the axis of Vzz holds 0.92 electrons, and the two across it 0.80 each on average; B3's p orbital along the axis of Vzz holds 0.94 electrons, and the two across it 0.77 each on average; B4's p orbital along the axis of Vzz holds 0.93 electrons, and the two across it 0.79 each on average. These counts move charge from anions to cations, so they compare only between sites with like neighbours, and to about 0.03 electron. In our tests an imbalance of under 0.2 electron followed the gradient poorly.", "At Ca and Rh, a coarser mesh of k-points may change the gradient by up to a quarter, or by 0.04 × 10²¹ V/m² where it is small.", "Where the asymmetry is near 1, Vzz's sign and axis say little."]}, "run_times": {"this_property": ["r²SCAN single point with electric field gradients, 2 runs (26 atoms): 5 s (180 k-points) and 11 s (378 k-points) on 16 vCPUs (AMD EPYC).", "r²SCAN single point (26 atoms, 324 k-points): 17 s on 16 vCPUs (AMD EPYC).", "Together these used 8.8 vCPU-minutes."]}}